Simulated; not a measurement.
{"formula": "Mn3Sb2", "space_group": "R-3m", "property": "electric field gradients and quadrupole couplings", "method": {"name": "r²SCAN", "program": "dft", "known_error": "In our tests on 74 crystals, none a known magnet or with a U, 83 quadrupole couplings lay typically 10% from the measured ones, but small ones can be far off, and in four salts with nearly degenerate d orbitals Fe's Mössbauer splittings were mostly 1.6 to 3 times too large."}, "notes": ["The gradients are for atoms at rest. Vzz is the tensor's principal value of largest size. A coupling is the size of eQVzz/h, for the isotope's tabulated quadrupole moment Q (Stone, IAEA, INDC(NDS)-0833, 2021). A site's number counts its element's sites in the structure's order.", "Spin–orbit coupling is left out, which can move the gradients at and beside Sb. In our tests it moved some heavy elements' by next to nothing, and Bi's in Bi₂Se₃ by over half.", "The remaining notes are on the crystal's structure and ground state.", "r²SCAN can give a metal moments that are too large, or that the real one lacks, and can choose the wrong order.", "r²SCAN's large moments on Mn made several metals' volumes over 5% too large in our tests."], "caution": "Some of these results are doubtful; see the notes after them.", "values": {"sites": {"Mn": {"Vzz_1e21_V_per_m2": -4.12, "asymmetry": 0.1, "isotope": "55Mn", "quadrupole_coupling_size_MHz": 32.9, "highest_NQR_line_MHz": 9.85}, "Sb1": {"Vzz_1e21_V_per_m2": 6.34, "asymmetry": 0.53, "Vzz_axis": "at 90° to its shortest bond (to Mn)", "isotope": "121Sb", "quadrupole_coupling_size_MHz": 83.3, "highest_NQR_line_MHz": 23.8}, "Sb2": {"Vzz_1e21_V_per_m2": -18.9, "asymmetry": 0.06, "Vzz_axis": "along c", "isotope": "121Sb", "quadrupole_coupling_size_MHz": 248, "highest_NQR_line_MHz": 74.3}}}, "structure": {"cell": {"a": 5.726, "c": 20.646}, "sites": [["Mn", "18h", 0.1638, 0.8362, 0.4424], ["Sb", "6c", 0, 0, 0.1119], ["Sb", "6c", 0, 0, 0.3316]], "relaxed_in": "r²SCAN", "starting_structure": "a calculated one from the Alexandria database"}, "ground_state": {"method": "r²SCAN", "program": "dft", "energy_above_hull_meV_per_atom": 89, "magnetic_order": "antiferromagnetic"}, "notes_on_the_results": {"notes": ["By Löwdin's projections, Sb1's p orbital along the axis of Vzz holds 1.31 electrons, and the two across it 1.35 each on average; Sb2's p orbital along the axis of Vzz holds 1.41 electrons, and the two across it 1.17 each on average. These counts move charge from anions to cations, so they compare only between sites with like neighbours, and to about 0.03 electron. In our tests such counts followed large changes of a gradient, but not always those of about 10%.", "At Mn, a coarser mesh of k-points may change the gradient by up to a quarter, or by 0.04 × 10²¹ V/m² where it is small.", "The gradients are those of the magnetic state, whose order, uneven filling of the orbitals or slight distortion can give a site a gradient or an asymmetry that the structure's symmetry forbids. Where it makes a site's atoms differ, the largest is given. Vzz runs from −4.12 to +1.46 at Mn. An NQR line leaves out the hyperfine field of that order, which would split it.", "The remaining notes are on the crystal's structure and ground state.", "Another structure of this formula, one built by analogy with a form of Mn₃As₂, in space group C2/m, lies 41 meV per atom below the crystal.", "A non-collinear magnetic order, of which none was calculated, is likely to be lower.", "In its magnetic order, a distortion strains the crystal by up to 2.9% and shifts atoms by up to 0.04 Å, which is averaged out in the structure that is given."]}, "run_times": {"this_property": ["r²SCAN single point with electric field gradients, 2 runs (20 atoms, spin-polarised): 2.1 min (243 k-points) and 3.9 min (576 k-points) on 16 vCPUs (AMD EPYC).", "r²SCAN single point (20 atoms, 243 k-points, spin-polarised): 2.0 min on 16 vCPUs (AMD EPYC).", "Together these used 2.2 vCPU-hours."]}}